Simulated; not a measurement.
{"formula": "Au2Ga2SeS3", "space_group": "C2", "property": "phonon spectrum", "method": {"name": "harmonic phonons by finite displacements in r²SCAN", "program": "Our DFT code for the forces and phonopy 4.13 for the interpolation, with our own scripts for the force constants and sums", "known_error": "In our tests of r²SCAN, 11 of 136 crystals with a measured structure had an imaginary mode, and in 7 crystals whose lowest mode was at 20i to 73i cm⁻¹, VASP's lay within 9 cm⁻¹ of it."}, "notes": ["The force constants are from frozen waves at 6 distinct wavevectors, on a superlattice that is at least 11 Å across.", "The LO–TO splitting is from Born charges and ε∞ found by perturbation theory in our DFT code with r²SCAN.", "The optical frequencies at Γ are without the shift of the longitudinal modes.", "The zone's boundary is listed only where a wave doubles the cell.", "The dispersion's lines are in the reciprocal axes of the conventional cell, and run from Γ up to the wave that doubles the primitive cell. A point with * is interpolated, which is least sure for the lowest branches, and can make a real mode imaginary. At ζ = 0 the longitudinal modes have their shift for that direction. A mode with * that lies below the lowest calculated one may be the interpolation's own error.", "A negative frequency is an imaginary one.", "Wavevectors q are in the reciprocal axes of the conventional cell.", "The values leave out spin–orbit coupling.", "The remaining notes are on the crystal's structure and ground state.", "The gap in r²SCAN is typically 20 to 30% too narrow, by our tests."], "caution": "Some of these results are doubtful; see the notes after them.", "structure": {"cell": {"a": 11.55, "b": 5.893, "c": 5.973, "beta": 118.02}, "sites": [["Au", "4c", 0.1381, 0, 0.9111], ["Ga", "4c", 0.1252, 0.6485, 0.3645], ["Se", "2a", 0, 0.4197, 0], ["S", "2b", 0, 0.8687, 0.5], ["S", "4c", 0.2265, 0.3803, 0.6779]], "relaxed_in": "r²SCAN", "starting_structure": "a calculated one from the Open Quantum Materials Database"}, "values": {"has_imaginary_modes": true, "most_imaginary_frequency_cm-1": -12, "most_imaginary_at": "Γ", "highest_frequency_cm-1": 387, "optical_frequencies_at_gamma_cm-1": [-12, 34, 59, 61, 82, 89, 98, 125, 132, 146, 212, 238, 245, 251, 293, 312, 337, 339, 350, 368, 377], "highest_longitudinal_frequency_at_gamma_cm-1": 384, "frequencies_at_zone_boundary_cm-1": {"q = (1/2, 1/2, 0)": [-11, 27, 35, 41, 47, 63, 77, 89, 96, 99, 117, 130, 145, 218, 227, 239, 257, 307, 313, 336, 342, 355, 372, 381], "q = (1, 0, 0)": [-10, 27, 40, 43, 48, 75, 76, 80, 86, 104, 113, 132, 142, 202, 231, 258, 266, 302, 314, 331, 345, 358, 371, 377], "q = (0, 0, 1/2)": [8, 17, 39, 46, 46, 53, 58, 78, 97, 108, 114, 139, 146, 209, 228, 255, 256, 298, 317, 333, 340, 354, 373, 383], "q = (1/2, 1/2, 1/2)": [9, 24, 36, 43, 45, 63, 70, 82, 90, 104, 113, 134, 148, 218, 234, 240, 259, 303, 311, 339, 340, 352, 367, 383], "q = (1, 0, 1/2)": [15, 22, 35, 45, 53, 62, 78, 84, 90, 92, 125, 132, 142, 202, 239, 247, 258, 304, 321, 331, 343, 355, 360, 387]}, "dispersion_cm-1": {"(ζ, 0, 0)": {"ζ = 0": [-12, 0, 0, 0, 34, 59, 61, 82, 93, 98, 125, 138, 146, 212, 238, 250, 253, 293, 316, 339, 342, 357, 368, 383], "ζ = 1/4*": [-11, 6, 21, 28, 35, 61, 62, 80, 93, 97, 123, 138, 144, 211, 236, 252, 255, 294, 316, 338, 342, 358, 368, 383], "ζ = 1/2*": [-10, 19, 33, 39, 46, 62, 71, 76, 92, 96, 120, 136, 143, 209, 233, 255, 259, 297, 315, 335, 343, 359, 367, 382], "ζ = 3/4*": [-10, 25, 38, 43, 49, 67, 76, 80, 89, 98, 116, 133, 142, 204, 231, 257, 264, 301, 314, 333, 345, 359, 369, 379], "ζ = 1": [-10, 27, 40, 43, 48, 75, 76, 80, 86, 104, 113, 132, 142, 202, 231, 258, 266, 302, 314, 331, 345, 358, 371, 377]}, "(0, ζ, 0)": {"ζ = 0": [-12, 0, 0, 0, 35, 59, 62, 83, 89, 98, 126, 132, 146, 217, 239, 245, 251, 310, 312, 337, 343, 350, 377, 384], "ζ = 1/4*": [-15, 22, 26, 29, 40, 63, 68, 88, 88, 97, 126, 129, 143, 216, 238, 238, 254, 310, 311, 338, 342, 352, 379, 380], "ζ = 5/12*": [-16, 30, 31, 37, 45, 69, 72, 85, 97, 97, 124, 126, 144, 218, 231, 238, 255, 308, 312, 338, 342, 354, 374, 381], "ζ = 1/2*": [-16, 31, 33, 41, 45, 70, 72, 84, 98, 99, 121, 126, 146, 221, 226, 239, 256, 308, 312, 338, 342, 355, 372, 381], "ζ = 3/4*": [-12, 29, 39, 45, 45, 73, 74, 82, 93, 101, 114, 129, 147, 211, 229, 253, 257, 308, 311, 334, 343, 358, 370, 380], "ζ = 1": [-10, 27, 40, 43, 48, 75, 76, 80, 86, 104, 113, 132, 142, 202, 231, 258, 266, 302, 314, 331, 345, 358, 371, 377]}, "(0, 0, ζ)": {"ζ = 0": [-12, 0, 0, 0, 34, 59, 61, 82, 89, 98, 125, 132, 146, 212, 238, 248, 260, 293, 313, 337, 339, 364, 368, 378], "ζ = 1/8*": [-11, 8, 16, 33, 38, 59, 61, 80, 88, 98, 121, 136, 145, 212, 236, 249, 260, 294, 314, 337, 339, 362, 368, 381], "ζ = 1/4*": [-10, 22, 23, 38, 49, 59, 62, 84, 86, 98, 117, 139, 145, 210, 232, 251, 259, 295, 315, 336, 339, 356, 371, 383], "ζ = 3/8*": [-7, 20, 36, 39, 48, 55, 61, 80, 97, 102, 115, 139, 146, 209, 229, 253, 257, 297, 317, 334, 340, 354, 373, 383], "ζ = 1/2": [8, 17, 39, 46, 46, 53, 58, 78, 97, 108, 114, 139, 146, 209, 228, 255, 256, 298, 317, 333, 340, 354, 373, 383]}}, "density_of_states": {"bin_width_cm-1": 20, "percent_of_modes": [2, 9, 8, 8, 10, 5, 5, 4, 0, 0, 4, 5, 7, 0, 1, 8, 5, 8, 4, 4], "percent_imaginary": 2.7}, "mean_frequency_cm-1": null, "zero_point_energy_meV_per_atom": null, "vibrational_entropy_J_per_K_mol_atoms": null, "isochoric_heat_capacity_J_per_K_mol_atoms": null}, "ground_state": {"method": "r²SCAN", "program": "our DFT code", "energy_above_hull_meV_per_atom": 100, "magnetic_order": "none"}, "notes_on_the_results": {"notes": ["There are imaginary modes at 3 of the 6 wavevectors that were calculated. The lowest calculated mode is 12i cm⁻¹ at Γ. It has 92% of its kinetic energy on Au, and moves the atoms mostly along b. Au moves furthest. So the crystal would probably distort at 0 K, unless zero-point motion prevents it. Heat can make such a structure stable, which harmonic phonons can't show.", "The sums over the modes don't count as values, since they need every mode to be real. With every imaginary mode, which is 2.7% of all, taken as a real one of the same size, the sums over the zone give a mean frequency of 180 cm⁻¹, a zero-point energy of 33.4 meV per atom, and at 298 K an entropy of 39.0 and a heat capacity of 22.9 J/(K·mol of atoms). The lowest gap in the spectrum runs from 152 to 202 cm⁻¹.", "The remaining notes are on the crystal's structure and ground state.", "The crystal's relaxation moved far from the starting structure."]}, "run_times": {"this_property": ["Our DFT code, r²SCAN single point, 27 runs (8 atoms, 128 k-points): 26 to 49 s each on 4 vCPUs (Intel Xeon), summing to 16 min.", "Our DFT code, r²SCAN single point, 87 runs (16 atoms, 64 k-points): 9 to 48 s each on 16 vCPUs, summing to 28 min.", "Our DFT code, r²SCAN DFPT permittivity and Born charges with their ground state (8 atoms, 96 k-points, 216-point k-mesh for the density and further k-points of its own for the field's response): 94 s on 16 vCPUs (Intel Xeon).", "phonopy, phonon spectrum and thermal properties from given force constants (8 atoms): 3 s on 4 vCPUs (AMD EPYC).", "phonopy, phonon density of states from given force constants (8 atoms): 2 s on 4 vCPUs (AMD EPYC).", "phonopy, phonon dispersion from given force constants (8 atoms): 2 s on 4 vCPUs (AMD EPYC).", "Together these used 8.9 vCPU-hours."]}}